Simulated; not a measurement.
{"formula": "SrPd2P2", "space_group": "I4/mmm", "property": "electric field gradients and quadrupole couplings", "method": {"name": "r²SCAN", "program": "dft", "known_error": "In our tests on 74 crystals, 83 quadrupole couplings of various elements lay typically 10% from the measured ones, and within 25% four times in five, though small ones can be far off."}, "notes": ["The gradients are for atoms at rest. Vzz is the tensor's principal value of largest size. A coupling is the size of eQVzz/h, for the isotope's tabulated quadrupole moment Q (Stone, IAEA, INDC(NDS)-0833, 2021)."], "caution": "Some of these results are doubtful; see the notes after them.", "structure": {"cell": {"a": 4.25, "c": 9.768}, "sites": [["Sr", "2a", 0, 0, 0], ["Pd", "4d", 0, 0.5, 0.25], ["P", "4e", 0, 0, 0.3862]], "relaxed_in": "r²SCAN", "starting_structure": "a measured one from the Crystallography Open Database"}, "values": {"sites": {"Sr": {"Vzz_1e21_V_per_m2": -1.01, "asymmetry": 0.0, "Vzz_axis": "along c", "isotope": "87Sr", "quadrupole_coupling_size_MHz": 7.45, "highest_NQR_line_MHz": 1.24}, "Pd": {"Vzz_1e21_V_per_m2": null}, "P": {"Vzz_1e21_V_per_m2": 5.23, "asymmetry": 0.0}}}, "ground_state": {"method": "r²SCAN", "program": "dft", "energy_above_hull_meV_per_atom": 6, "magnetic_order": "none"}, "notes_on_the_results": {"notes": ["In 10²¹ V/m², Vzz comes out as +2.08 (asymmetry 0.00) at Pd. That isn't given as a value, since it's what is left of large parts that cancel, on which our codes have disagreed.", "At P, a coarser mesh of k-points may change the gradient by up to a quarter, or by 0.04 × 10²¹ V/m² where it is small.", "The remaining notes are on the crystal's structure and ground state.", "Learned potentials relaxed some other structures of this formula and put them higher, and DFT didn't calculate them, so one may still be lower."]}, "run_times": {"this_property": ["r²SCAN single point with electric field gradients, 2 runs (5 atoms): 17 s (2,025 k-points) and 30 s (4,500 k-points) on 4 vCPUs (AMD EPYC)."]}}